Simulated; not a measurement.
{"formula": "Ge2As2Se5", "space_group": "P-3m1", "property": "effective masses", "method": {"name": "r²SCAN+rVV10 without spin–orbit coupling or phonons, as the bare bands' conductivity masses, averaged over each edge's carriers at 300 K", "program": "The DFT code and BoltzTraP2 26.3.1", "known_error": "In our tests against HSE06 with spin–orbit coupling, r²SCAN's mean masses were 8% off for the electrons of 12 semiconductors and 13% off for the holes of nine, which were mostly too light."}, "notes": ["A carrier's mass is the harmonic mean over directions.", "The distance to the next band is the least at one k-point, among the states within 0.1 eV of the edge.", "Coordinates of k are in the reciprocal axes of the conventional cell."], "caution": "The crystal's structure or ground state is in some doubt; see the notes after the results.", "values": {"electron_mass_mₑ": 0.18, "electron_masses_by_direction_mₑ": {"in the ab plane": 0.13, "along c": 0.78}, "electron_density_of_states_mass_mₑ": 0.96, "effective_density_of_conduction_states_at_300_K_per_cm3": 2.4e+19, "conduction_bottom_at": "near k = (0, 0.06, 0.36)", "distance_to_the_next_conduction_band_eV": 0.17, "hole_mass_mₑ": 0.32, "hole_masses_by_direction_mₑ": {"in the ab plane": 0.25, "along c": 0.77}, "hole_density_of_states_mass_mₑ": 1.6, "effective_density_of_valence_states_at_300_K_per_cm3": 5.3e+19, "valence_top_at": "near k = (0, 0.06, 0.36)", "distance_to_the_next_valence_band_eV": 0.31}, "structure": {"cell": {"a": 3.849, "c": 15.819}, "sites": [["Ge", "2d", "1/3", "2/3", 0.1059], ["As", "2c", 0, 0, 0.3195], ["Se", "1a", 0, 0, 0], ["Se", "2d", "1/3", "2/3", 0.408], ["Se", "2d", "1/3", "2/3", 0.7919]], "relaxed_in": "r²SCAN+rVV10", "starting_structure": "a calculated one from the Alexandria database"}, "ground_state": {"method": "r²SCAN+rVV10", "program": "dft", "energy_above_hull_meV_per_atom": 98, "magnetic_order": "none"}, "notes_on_the_results": {"notes": ["The remaining notes are on the crystal's structure and ground state.", "At its size, the gap in r²SCAN+rVV10 is typically 20 to 40% too narrow, by our tests, and can be under half the real one."]}, "run_times": {"this_property": ["r²SCAN+rVV10 single point with band energies, 2 runs (9 atoms, 144 k-points): 6 s (bands at 2 k-points) and 11 s (bands at 38 k-points) on 4 vCPUs (AMD EPYC).", "r²SCAN+rVV10 single point with band energies, 5 runs (9 atoms, 144 k-points): from 11 s (bands at 202 k-points) to 15 s (bands at 320 k-points) on 16 vCPUs (AMD EPYC), summing to 62 s.", "BoltzTraP2, band interpolation and Boltzmann transport (9 atoms, 7 bands, 624 irreducible k-points): 40 s on 4 vCPUs (Intel Xeon).", "Together these used 20 vCPU-minutes."]}}